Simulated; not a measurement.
{"formula": "Mg3CdO4", "space_group": "Pmmm", "property": "effective masses", "method": {"name": "r²SCAN without spin–orbit coupling or phonons, as the bare bands' conductivity masses, averaged over each edge's carriers at 300 K", "program": "The DFT code and BoltzTraP2 26.3.1", "known_error": "In our tests against HSE06 with spin–orbit coupling, r²SCAN's mean masses were 8% off for the electrons of 12 semiconductors and 13% off for the holes of nine, which were mostly too light."}, "notes": ["A carrier's mass is the harmonic mean over directions.", "The distance to the next band is the least at one k-point, among the states within 0.1 eV of the edge.", "Coordinates of k are in the reciprocal axes of the conventional cell.", "The remaining notes are on the crystal's structure and ground state.", "The gap in r²SCAN is typically 20 to 30% too narrow, by our tests."], "caution": "The crystal's structure or ground state is in some doubt; see the notes after the results.", "values": {"electron_mass_mₑ": 0.32, "electron_masses_by_direction_mₑ": {"along c": 0.3, "along b": 0.32, "along a": 0.34}, "electron_density_of_states_mass_mₑ": 0.32, "effective_density_of_conduction_states_at_300_K_per_cm3": 4.5e+18, "conduction_bottom_at": "Γ", "distance_to_the_next_conduction_band_eV": 4.39, "hole_mass_mₑ": 1.3, "hole_masses_by_direction_mₑ": {"along b": 0.7, "along c": 1.3, "along a": 7.3}, "hole_density_of_states_mass_mₑ": 2.6, "effective_density_of_valence_states_at_300_K_per_cm3": 1e+20, "valence_top_at": "near k = (0.11, 0.5, 0.5)", "distance_to_the_next_valence_band_eV": 0.86}, "structure": {"cell": {"a": 3.06, "b": 4.381, "c": 6.207}, "sites": [["Mg", "1a", 0, 0, 0], ["Mg", "2t", 0.5, 0.5, 0.2396], ["Cd", "1c", 0, 0, 0.5], ["O", "1e", 0, 0.5, 0], ["O", "1g", 0, 0.5, 0.5], ["O", "2s", 0.5, 0, 0.2234]], "relaxed_in": "r²SCAN", "starting_structure": "a calculated one from the Open Quantum Materials Database"}, "ground_state": {"method": "r²SCAN", "program": "dft", "energy_above_hull_meV_per_atom": 83, "magnetic_order": "none"}, "notes_on_the_results": {"notes": ["The remaining notes are on the crystal's structure and ground state.", "Another structure of this formula, one built by analogy with a form of Ca₃CdO₄, in space group Cmmm, lies 6 meV per atom below the crystal."]}, "run_times": {"this_property": ["r²SCAN single point with band energies, 6 runs (8 atoms, 108 k-points): from 7 s (bands at 117 k-points) to 19 s (bands at 320 k-points) on 4 vCPUs, summing to 74 s.", "BoltzTraP2, band interpolation and Boltzmann transport (8 atoms, 3 bands, 619 irreducible k-points): 8 s on 4 vCPUs (AMD EPYC).", "Together these used 5.5 vCPU-minutes."]}}